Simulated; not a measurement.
{"formula": "La4Cu3Au", "space_group": "Pmm2", "property": "Bader charges", "method": {"name": "r²SCAN, with Bader's analysis of the density", "program": "our DFT code", "known_error": "In our tests on over 100 crystals, our DFT code's and VASP's mean charges of an element differed by 0.01 e in the median, and by about 0.3 e at most, in perchlorates, where our DFT code's match a calculation with all the electrons."}, "notes": ["Sites are numbered by element in the order of the structure's list, and are given only where an element's atoms differ by 0.05 e or more.", "A Bader charge is not an oxidation state: in a salt it's usually smaller, and in an alloy it also counts how the atoms share the space.", "Our own script averages the atoms' charges, and gives any maximum of the density on a bond between two like atoms of a non-metal or metalloid to those atoms.", "Electrons between the atoms, as in an electride, count as an atom's unless the density has a maximum there.", "The values leave out spin–orbit coupling."], "caution": "The crystal's structure or ground state is in some doubt; see the notes after the results.", "structure": {"cell": {"a": 3.973, "b": 4.656, "c": 11.164}, "sites": [["La", "1a", 0, 0, 0], ["La", "1b", 0, 0.5, 0.281], ["La", "1c", 0.5, 0, 0.5017], ["La", "1d", 0.5, 0.5, 0.7686], ["Cu", "1a", 0, 0, 0.7033], ["Cu", "1b", 0, 0.5, 0.5717], ["Cu", "1c", 0.5, 0, 0.2126], ["Au", "1d", 0.5, 0.5, 0.063]], "relaxed_in": "r²SCAN", "starting_structure": "a calculated one from the Alexandria database"}, "values": {"mean_charges_e": {"La": 1.24, "Cu": -1.12, "Au": -1.59}, "charges_of_unlike_sites_e": {"La1": 1.34, "La2": 1.23, "La3": 1.15, "La4": 1.22, "Cu1": -1.16, "Cu2": -1.17, "Cu3": -1.02}, "mean_basin_volumes_Å3": {"La": 25.7, "Cu": 24.3, "Au": 30.8}}, "ground_state": {"method": "r²SCAN", "program": "our DFT code", "energy_above_hull_meV_per_atom": 22, "magnetic_order": "ferromagnetic", "kind_of_order_is_decided_in_this_method": false}, "notes_on_the_results": {"notes": ["The remaining notes are on the crystal's structure and ground state.", "The magnetic order is undecided, since the lowest states are too close to rank with confidence. DFT often gives a metal weak moments that the real one lacks, so this one's may not be real."]}, "run_times": {"this_property": ["Our DFT code, r²SCAN single point with Bader charges (8 atoms, 432 k-points, spin-polarised): 1.8 min on 16 vCPUs (AMD EPYC)."]}}